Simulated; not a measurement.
{"subject": "A step of wet etching: the In–N bond of InF₂(H₂O)–NHIn(OH)₂(H₂O), attacked in water by F⁻, with 3 further water molecules", "context": "The cluster is a free molecule that stands for one site of InN, with no lattice to hold it. A metal starts with at most four neighbours here, fewer than it has in many solids, and so may react far more easily than its film. Its levels include its uptake of water, which is taken to be fast, so they aren't like for like with a nonmetal's. It can take up only the case's own few waters, which it shares with any second metal, so it may still have too few. The etchant is met in ammonium fluoride and buffered HF. Clusters and etchants are crossed systematically, so this needn't be a workable etch, and one step's rate isn't a film's etch rate.", "cluster_smiles": "[OH][In]([OH])(<-[OH2])[NH:2][In:1](<-[OH2])([F])[F]", "etchant_smiles": "[F-:3]", "numbered_atoms": "1 is the centre, 2 leaves it, and 3 or an atom like it attacks. Protons on N, O, S and halogens are free to move, so the names are of the starting forms.", "total_charge": -1, "method": {"search": "A learned potential (OrbMol-v2), with a correction for the solvent that we fitted to DFT, searched at random for the complexes, intermediates and saddles, with protons passing directly or by way of the other molecules. It kept only paths on which the named etchant breaks the named bond, though a water may bind the centre too, and which leave the cluster's other bonds whole. So an attack by another of the molecules, on another bond or on a capping group may be faster. It also left out structures with a further bridge to a metal, which can be much lower. Most of that search ran on a quicker network that we taught to copy the potential, which then refined the lowest. A second search tried more of the waters on each metal, and other ways of sharing them and their protons, at the minima and saddles of the likelier paths, and a third did so again at those that then seemed to decide the barrier. DFT converged those that seemed clearly lower, and ωB97M-V chose among them. B3LYP-D4 binds each of a metal's ligands about 10 kJ/mol more weakly than ωB97M-V. That, and its liking for H₃O⁺, were then allowed for in choosing those forms, the paths and the side wells. All structures are closed shells, so no path by way of radicals, or of the solid's own electrons and holes, was searched.", "structures_and_vibrations": "B3LYP-D4 in PySCF, in a C-PCM continuum of water with SMD's radii (but at least 2 Å for metals), then converged the lowest candidates, followed each saddle downhill to both its ends by relaxations in short steps, and gave the vibrations, by differences of its forces. Its basis is def2-SVP on H to F, and def2-TZVP on heavier atoms without the main groups' f functions, with diffuse functions on N, chalcogens and halogens. Every structure, vibration and energy here is from DFT or beyond. ", "energies": "Final energies are single points by PySCF, in the def2-TZVPD basis with density fitting, in SMD's continuum of water at 25 °C, with SMD18's radii for Br and I and at least 2 Å for each metal. Elements past Kr have def2's scalar-relativistic core potentials, and there is no other relativity, no spin–orbit coupling and no counterpoise correction. The second continuum is C-PCM, with 1.2 times the van der Waals radii (1.32 Å for H, and at least 2.4 Å for metals) and no surface tensions. The values in a vacuum are on the same structures. There most ions with two or more negative charges don't bind their last electrons, which only the basis holds in. CCSD(T) is a composite estimate of its basis limit in a vacuum, with ωB97M-V's solvation energy added: Hartree–Fock in quadruple zeta, MP2's correlation extrapolated from triple and quadruple zeta (both by PySCF), and Psi4's DLPNO-CCSD(T) less its local MP2 in triple zeta, with its normal cut-offs, but for a tight one on pairs and looser ones on triples. The bases are jun-cc-pV(n+d)Z for H, B to F and Al to Cl, cc-pwCVnZ for the d block, and aug-cc-pwCVnZ less its highest diffuse shell for the heavier p block, with core potentials from Cu on. The d block's outer cores and the heavier p block's d shells are correlated, and other cores are frozen. On 14 small reactions of ours, the local approximation was 0.014 eV (0.6% of their mean size) from canonical CCSD(T) on average, and at most 0.04 eV (3%), and bound every complex a little too weakly.", "charges_and_bond_orders": "Charges, Wiberg's bond orders (both in intrinsic atomic orbitals) and frontier levels are ωB97M-V's in SMD. Atoms are numbered by their lines in that point's own structure, and angles are in degrees.", "free_energies": "A free energy adds to each method's energy the zero-point and thermal terms of a rigid rotor and harmonic oscillator, with Grimme's free-rotor entropy for soft modes, at 1 mol/L. Each state is the lowest arrangement that was found for it, with no symmetry number or entropy of conformers, so values are for one bond. Changes of conformer and of hydrogen bonds, the moves of protons away from an intermediate's centre or within the reactants' and products' complexes, and a metal's uptake of water are all taken to be fast.", "barriers_and_rates": "The barrier is the largest rise in free energy along the path, from the separate reactants, their complex, or any intermediate that is reached before that rise's top. B3LYP-D4, with estimated thermal terms, judges which minima off the path are so reached. But where such a minimum seemed deep enough to raise the barrier, and its way in lay within about 30 kJ/mol of that top, ωB97M-V at 25 °C settles it for all methods. Every method's barrier is along the path that is lowest by ωB97M-V, which needn't be its own lowest. Rates are Eyring's, with no tunnelling or recrossing. The continuum is that of pure water at 25 °C at every temperature, which is a rough stand-in for a hot or concentrated bath, and its own entropy is counted in the energy. Bringing molecules together costs a gas's entropy here, so a barrier from the separate reactants probably grows too fast with temperature, by roughly 15 kJ/mol in 100 K, and these rates give no reliable activation energy."}, "known_errors": "These calculations missed their check against measurements, in every method. On 31 measured rates of molecules in water, ωB97M-V's barriers are 13 kJ/mol (17%) off on average, which is over a hundredfold in rate. It orders 49 of 53 clearly different pairs of molecules' rates rightly, but its differences are about as far off as the measured ones are large. Against 19 etch rates of Si, Ge and their compounds, each taken as one site's barrier, it's 27 kJ/mol (30%) off, and orders only 16 of 21 clear pairs rightly, so it doesn't predict selectivities. Its 22 activation energies are 30 kJ/mol (51%) too low on average. No molecule tested an oxidation, fluoride's attack on Si, or any bond of Si or Ge but Si–O, and nothing tested HfO₂, ZrO₂, a low-k film or any III–V compound but AlN. For metals, ωB97M-V's barriers are 15 kJ/mol (29%) too low on average for eight exchanges on dissolved Al and Ga. Against nine etch rates of metals' oxides they are 44 (54%) too low, and order only 8 of 14 clear pairs rightly. In our own tests, three new searches in place of the one, with an earlier and less thorough way of following them up, moved 102 barriers by 4 kJ/mol (6%) on average, 13 of them by over 10, and by at most 26. Converging and vibrating the structures again in a triple-zeta basis on every atom moved 21 smaller cases' barriers by 1.2 kJ/mol (1.4%) on average, and by at most 4. The forces leave out the grid's response. Adding it, on a finer grid, moved 34 structures' free energies by 0.3 kJ/mol on average (0.4% of a typical barrier), and by at most 3.", "separate_reactants": {"about": "The zero of every level is the cluster alone at 1 mol/L, and the etchant together with its waters at 1 mol/L, each in the continuum. The cluster's form has NH₂(In)(In) and OH(In) in place of the named form's NH(In)(In) and OH₂(In), since none was found that is clearly lower by ωB97M-V. Its metal has taken up no more water there, so the other levels include any that it then binds.", "cluster": {"centre": "In6", "centre's_charge": 1.72, "centre's_neighbours": [{"atoms": "In6–N5", "group": "NH₂(In), which leaves", "length_ang": 2.15, "bond_order": 0.51, "charge": -1.01, "hydrogen_bonds_accepted": 0}, {"atoms": "In6–O7", "group": "OH", "length_ang": 2.069, "bond_order": 0.52, "charge": -0.91, "hydrogen_bonds_accepted": 1, "angle_from_the_leaving_atom": 108}, {"atoms": "In6–F8", "group": "F", "length_ang": 2.031, "bond_order": 0.48, "charge": -0.7, "hydrogen_bonds_accepted": 0, "angle_from_the_leaving_atom": 112}, {"atoms": "In6–F9", "group": "F", "length_ang": 2.032, "bond_order": 0.48, "charge": -0.7, "hydrogen_bonds_accepted": 0, "angle_from_the_leaving_atom": 111}], "highest_filled_eV": -10.791, "lowest_empty_eV": -0.163, "imaginary_modes_counted_as_real_per_cm": ["11i"]}, "etchant_with_its_waters": {"molecules": "F⁻ + 3 H₂O", "highest_filled_eV": -11.043, "imaginary_modes_counted_as_real_per_cm": ["44i"]}}, "mechanism": "binding first: the metal takes a new group, beside its waters or in place of one, and the bond breaks afterwards", "lowest_path_found": [{"point": "the reactants' complex", "molecules": "In₂H₁₃NO₇F₂ + F⁻", "free_energy_at_25_C_kJ_per_mol": {"ωB97M-V": -42.0, "PBE0-D3(BJ)": -26.6, "r²SCAN-D4": -56.7, "LC-ωPBE-D3(BJ)": -27.8, "ωB97M-V in C-PCM": -80.8}, "energy_without_thermal_terms_by_ωB97M-V_kJ_per_mol": -137.2, "centre": "In6", "centre's_charge": 1.57, "centre's_neighbours": [{"atoms": "In6–N5", "group": "NH₂(In), which leaves", "length_ang": 2.223, "bond_order": 0.41, "charge": -1.01, "hydrogen_bonds_accepted": 0}, {"atoms": "In6–O7", "group": "OH", "length_ang": 2.142, "bond_order": 0.44, "charge": -0.94, "hydrogen_bonds_accepted": 1, "angle_from_the_leaving_atom": 92}, {"atoms": "In6–F8", "group": "F", "length_ang": 2.101, "bond_order": 0.4, "charge": -0.75, "hydrogen_bonds_accepted": 0, "angle_from_the_leaving_atom": 92}, {"atoms": "In6–F9", "group": "F", "length_ang": 2.085, "bond_order": 0.42, "charge": -0.73, "hydrogen_bonds_accepted": 0, "angle_from_the_leaving_atom": 171}, {"atoms": "In6–O12", "group": "OH₂", "length_ang": 2.314, "bond_order": 0.26, "charge": -0.78, "hydrogen_bonds_accepted": 0, "angle_from_the_leaving_atom": 91}, {"atoms": "In6–O13", "group": "OH₂", "length_ang": 2.345, "bond_order": 0.24, "charge": -0.76, "hydrogen_bonds_accepted": 0, "angle_from_the_leaving_atom": 84}]}, {"point": "saddle 1", "what": "Between the two ends of its descents, In6–F10 forms.", "unstable_mode_per_cm": "94i", "that_mode_mostly_changes": ["In6–F10"], "free_energy_at_25_C_kJ_per_mol": {"ωB97M-V": -12.3, "PBE0-D3(BJ)": 2.3, "r²SCAN-D4": -26.0, "LC-ωPBE-D3(BJ)": 2.8, "ωB97M-V in C-PCM": -41.9}, "energy_without_thermal_terms_by_ωB97M-V_kJ_per_mol": -107.2, "centre": "In6", "centre's_charge": 1.59, "centre's_neighbours": [{"atoms": "In6–N5", "group": "NH₂(In), which leaves", "length_ang": 2.194, "bond_order": 0.44, "charge": -1.0, "hydrogen_bonds_accepted": 0}, {"atoms": "In6–O7", "group": "OH", "length_ang": 2.108, "bond_order": 0.48, "charge": -0.95, "hydrogen_bonds_accepted": 1, "angle_from_the_leaving_atom": 92}, {"atoms": "In6–F8", "group": "F", "length_ang": 2.116, "bond_order": 0.38, "charge": -0.7, "hydrogen_bonds_accepted": 1, "angle_from_the_leaving_atom": 87}, {"atoms": "In6–F9", "group": "F", "length_ang": 2.061, "bond_order": 0.46, "charge": -0.71, "hydrogen_bonds_accepted": 0, "angle_from_the_leaving_atom": 161}, {"atoms": "In6–F10", "group": "F", "length_ang": 2.828, "bond_order": 0.1, "charge": -0.69, "hydrogen_bonds_accepted": 3, "angle_from_the_leaving_atom": 73}, {"atoms": "In6–O12", "group": "OH₂", "length_ang": 2.28, "bond_order": 0.27, "charge": -0.77, "hydrogen_bonds_accepted": 0, "angle_from_the_leaving_atom": 97}]}, {"point": "intermediate 1", "what": "an intermediate with the bond whole, and a new group other than water on the metal", "molecules": "In₂H₁₁NO₆F₃⁻ + H₂O", "free_energy_at_25_C_kJ_per_mol": {"ωB97M-V": -51.2, "PBE0-D3(BJ)": -34.4, "r²SCAN-D4": -64.9, "LC-ωPBE-D3(BJ)": -36.8, "ωB97M-V in C-PCM": -92.1}, "energy_without_thermal_terms_by_ωB97M-V_kJ_per_mol": -138.1, "centre": "In6", "centre's_charge": 1.6, "centre's_neighbours": [{"atoms": "In6–N5", "group": "NH₂(In), which leaves", "length_ang": 2.204, "bond_order": 0.43, "charge": -1.01, "hydrogen_bonds_accepted": 0}, {"atoms": "In6–O7", "group": "OH₂", "length_ang": 2.274, "bond_order": 0.28, "charge": -0.77, "hydrogen_bonds_accepted": 0, "angle_from_the_leaving_atom": 87}, {"atoms": "In6–F8", "group": "F", "length_ang": 2.131, "bond_order": 0.35, "charge": -0.69, "hydrogen_bonds_accepted": 1, "angle_from_the_leaving_atom": 92}, {"atoms": "In6–F9", "group": "F", "length_ang": 2.079, "bond_order": 0.42, "charge": -0.73, "hydrogen_bonds_accepted": 0, "angle_from_the_leaving_atom": 176}, {"atoms": "In6–F10", "group": "F", "length_ang": 2.099, "bond_order": 0.41, "charge": -0.74, "hydrogen_bonds_accepted": 0, "angle_from_the_leaving_atom": 92}, {"atoms": "In6–O12", "group": "OH₂", "length_ang": 2.291, "bond_order": 0.27, "charge": -0.76, "hydrogen_bonds_accepted": 0, "angle_from_the_leaving_atom": 96}]}, {"point": "saddle 2", "what": "Between the two ends of its descents, In6–N5 breaks.", "unstable_mode_per_cm": "106i", "that_mode_mostly_changes": ["N5–In6"], "free_energy_at_25_C_kJ_per_mol": {"ωB97M-V": 25.4, "PBE0-D3(BJ)": 39.8, "r²SCAN-D4": 9.4, "LC-ωPBE-D3(BJ)": 42.7, "ωB97M-V in C-PCM": -13.3}, "energy_without_thermal_terms_by_ωB97M-V_kJ_per_mol": -62.0, "centre": "In6", "centre's_charge": 1.62, "centre's_neighbours": [{"atoms": "In6–N5", "group": "NH₂(In), which leaves", "length_ang": 3.082, "bond_order": 0.1, "charge": -1.03, "hydrogen_bonds_accepted": 1}, {"atoms": "In6–O7", "group": "OH", "length_ang": 2.096, "bond_order": 0.48, "charge": -0.92, "hydrogen_bonds_accepted": 1, "angle_from_the_leaving_atom": 73}, {"atoms": "In6–F8", "group": "F", "length_ang": 2.085, "bond_order": 0.4, "charge": -0.69, "hydrogen_bonds_accepted": 1, "angle_from_the_leaving_atom": 90}, {"atoms": "In6–F9", "group": "F", "length_ang": 2.072, "bond_order": 0.43, "charge": -0.74, "hydrogen_bonds_accepted": 0, "angle_from_the_leaving_atom": 172}, {"atoms": "In6–F10", "group": "F", "length_ang": 2.074, "bond_order": 0.43, "charge": -0.73, "hydrogen_bonds_accepted": 0, "angle_from_the_leaving_atom": 78}, {"atoms": "In6–O12", "group": "OH₂", "length_ang": 2.24, "bond_order": 0.3, "charge": -0.77, "hydrogen_bonds_accepted": 0, "angle_from_the_leaving_atom": 95}]}, {"point": "the products' complex", "molecules": "InH₅O₃F₃⁻ + InH₈NO₄", "free_energy_at_25_C_kJ_per_mol": {"ωB97M-V": -57.3, "PBE0-D3(BJ)": -36.6, "r²SCAN-D4": -71.9, "LC-ωPBE-D3(BJ)": -42.7, "ωB97M-V in C-PCM": -93.1}, "energy_without_thermal_terms_by_ωB97M-V_kJ_per_mol": -137.4, "centre": "In6", "centre's_charge": 1.6, "centre's_neighbours": [{"atoms": "In6–N5", "group": "NH₃(In), which leaves", "length_ang": 6.205, "bond_order": 0, "charge": -0.81, "hydrogen_bonds_accepted": 0}, {"atoms": "In6–O4", "group": "OH₂", "length_ang": 2.276, "bond_order": 0.27, "charge": -0.76, "hydrogen_bonds_accepted": 0}, {"atoms": "In6–O7", "group": "OH₂", "length_ang": 2.258, "bond_order": 0.29, "charge": -0.76, "hydrogen_bonds_accepted": 0}, {"atoms": "In6–F8", "group": "F", "length_ang": 2.101, "bond_order": 0.39, "charge": -0.75, "hydrogen_bonds_accepted": 0}, {"atoms": "In6–F9", "group": "F", "length_ang": 2.136, "bond_order": 0.33, "charge": -0.68, "hydrogen_bonds_accepted": 1}, {"atoms": "In6–F10", "group": "F", "length_ang": 2.097, "bond_order": 0.4, "charge": -0.75, "hydrogen_bonds_accepted": 0}, {"atoms": "In6–O12", "group": "OH", "length_ang": 2.105, "bond_order": 0.52, "charge": -1.04, "hydrogen_bonds_accepted": 0}]}], "barrier": {"at_25_C_kJ_per_mol": {"ωB97M-V": 76.7, "PBE0-D3(BJ)": 74.2, "r²SCAN-D4": 74.3, "LC-ωPBE-D3(BJ)": 79.6, "ωB97M-V in C-PCM": 78.8}, "range_over_the_methods_kJ_per_mol": 5.4, "that_range_as_percent_of_ωB97M-V's_barrier": 7, "by_ωB97M-V_it_runs": "from intermediate 1 to saddle 2", "its_parts_by_ωB97M-V_kJ_per_mol": {"energy_in_a_vacuum": 57.7, "the_continuum": 18.4, "zero_point_energy": -0.8, "thermal_enthalpy": -2.0, "minus_T_times_entropy": 3.4}, "the_same_rise_by_the_structures'_B3LYP-D4_kJ_per_mol": 77.5}, "rates": [{"celsius": 25, "barrier_by_ωB97M-V_kJ_per_mol": 76.7, "log10_of_the_rate_per_second_with_1_mol_per_L_of_etchant": {"ωB97M-V": -0.6, "PBE0-D3(BJ)": -0.2, "r²SCAN-D4": -0.2, "LC-ωPBE-D3(BJ)": -1.1, "ωB97M-V in C-PCM": -1.0}}, {"celsius": 80, "barrier_by_ωB97M-V_kJ_per_mol": 77.3, "log10_of_the_rate_per_second_with_1_mol_per_L_of_etchant": {"ωB97M-V": 1.4, "PBE0-D3(BJ)": 1.8, "r²SCAN-D4": 1.8, "LC-ωPBE-D3(BJ)": 1.0, "ωB97M-V in C-PCM": 1.1}}], "net_reaction": {"about": "That bond's reaction with the neutral reagent, between separate molecules in the continuum with no explicit water, each at 1 mol/L but for water, which is pure. The form of [OH][In]([OH])(<-[OH2])[NH][In](<-[OH2])([F])[F] that is used has NH₂(In)(In) and OH(In) in place of the named form's NH(In)(In) and OH₂(In), since none was found that is clearly lower by ωB97M-V. The form of [NH2][In]([OH])([OH])<-[OH2] that is used has NH₃(In) and OH(In) in place of the named form's NH₂(In) and OH₂(In), since none was found that is clearly lower by ωB97M-V. Against eight measured equilibria, ωB97M-V's net reactions are 28 kJ/mol (109%) too favourable for the four in which HF replaces a borate's OH, and 6 (47%) off on average for the rest. Against the NBS tables (Wagman et al., J. Phys. Chem. Ref. Data 11, Suppl. 2, 1982), ωB97M-V in SMD hydrates a lone HF 14 kJ/mol (43%) too weakly, and a water 4 kJ/mol (16%) too strongly, which by itself makes the side with HF too high.", "smiles": "F + [OH][In]([OH])(<-[OH2])[NH][In](<-[OH2])([F])[F] >> [NH2][In]([OH])([OH])<-[OH2] + [OH2]->[In]([F])([F])[F]", "free_energy_at_25_C_kJ_per_mol": {"ωB97M-V": -22.2, "PBE0-D3(BJ)": -13.8, "r²SCAN-D4": -21.6, "LC-ωPBE-D3(BJ)": -21.9, "CCSD(T)": -20.2, "ωB97M-V in C-PCM": -13.7}, "energy_without_thermal_terms_by_ωB97M-V_kJ_per_mol": -3.7}, "starts_in_the_search": 10842, "series": ["MF₂(H₂O)–NHM(OH)₂(H₂O), in which what changes is the element M", "InF₂(H₂O)–NHIn(OH)₂(H₂O) with each etchant"], "structures_ang": {"the separate cluster": ["O 0.804 2.927 0.760", "In -0.358 1.436 -0.021", "O -2.125 1.765 -0.997", "O 0.964 0.552 -1.537", "N -0.626 -0.215 1.356", "In 0.046 -2.155 0.717", "O 1.174 -1.918 -1.001", "F -1.500 -3.438 0.417", "F 1.169 -3.042 2.159", "H 0.488 3.785 0.436", "H -2.077 2.602 -1.483", "H -1.624 -0.281 1.587", "H 1.851 0.950 -1.537", "H -0.151 0.016 2.237", "H 0.877 -2.516 -1.705", "H 1.088 -0.467 -1.388"], "the reactants' complex": ["O 1.880 1.965 0.285", "In -0.305 1.546 0.879", "O -2.385 0.682 1.398", "O -0.635 3.518 1.359", "N -0.545 0.697 -1.081", "In -0.531 -1.526 -1.104", "O -2.135 -1.613 0.313", "F -1.714 -1.583 -2.839", "F -0.195 -3.579 -1.241", "F 2.891 -0.132 -0.711", "O 0.444 0.241 2.339", "O 1.087 -1.572 0.550", "O 1.370 -1.240 -2.448", "H 2.322 1.140 -0.111", "H -2.355 -0.274 0.993", "H -1.484 3.599 1.820", "H -3.115 1.142 0.956", "H 2.435 2.238 1.031", "H -2.006 -2.324 0.959", "H 0.173 1.055 -1.717", "H -0.271 -0.026 2.937", "H 0.818 -0.980 1.321", "H 1.875 -1.101 0.166", "H -1.440 1.003 -1.472", "H 1.760 -2.086 -2.719", "H 2.058 -0.793 -1.863"], "saddle 1": ["O 1.778 1.824 0.111", "In -0.434 1.636 0.816", "O -2.435 0.585 1.424", "O -0.990 3.595 1.028", "N -0.566 0.427 -0.954", "In -0.264 -1.708 -0.548", "O -2.102 -1.836 0.475", "F -0.559 -2.034 -2.618", "F 0.589 -3.584 -0.518", "F 2.297 -0.525 -0.757", "O 0.357 0.752 2.533", "O 1.047 -1.445 1.299", "O 1.780 -0.822 -3.361", "H 2.060 0.916 -0.238", "H -3.217 0.962 0.992", "H -1.077 4.003 0.153", "H -2.378 -0.382 1.106", "H 2.396 2.043 0.826", "H -2.106 -2.553 1.127", "H 0.097 0.736 -1.668", "H -0.343 0.615 3.189", "H 0.774 -0.651 1.866", "H 1.818 -1.121 0.771", "H -1.496 0.516 -1.372", "H 0.915 -1.276 -3.256", "H 2.058 -0.672 -2.426"], "intermediate 1": ["O 1.783 -1.735 2.821", "In 0.758 -1.049 1.157", "O -1.270 -1.586 0.906", "O 1.441 -2.413 -0.371", "N 1.292 0.627 -0.103", "In 0.142 0.867 -1.968", "O 0.891 -1.203 -2.538", "F -0.801 2.630 -1.231", "F -0.907 0.939 -3.762", "F 1.741 1.863 -2.894", "O -0.018 0.635 2.649", "O -1.726 -0.232 -1.224", "O -1.566 2.317 1.251", "H 2.276 -2.532 2.573", "H -1.801 -1.238 1.639", "H 1.021 -3.281 -0.279", "H 0.242 -1.704 -3.055", "H -1.605 -0.766 -0.354", "H 1.093 -1.771 -1.689", "H 2.275 0.533 -0.377", "H -0.611 1.274 2.160", "H -0.557 0.272 3.368", "H -2.452 0.389 -1.060", "H 1.238 1.503 0.423", "H -1.269 2.463 0.311", "H -1.612 3.200 1.646"], "saddle 2": ["O -1.213 -1.678 0.872", "In 0.553 -0.694 1.461", "O 1.318 -1.500 3.202", "O -0.898 0.678 2.738", "N 1.181 0.994 0.368", "In -0.284 0.575 -2.311", "O 1.295 -0.802 -2.249", "F -1.873 1.745 -1.637", "F -1.012 0.327 -4.235", "F 0.857 2.258 -2.721", "O 1.609 -2.085 -0.047", "O -1.526 -1.138 -1.574", "O -1.105 2.541 0.776", "H -1.966 -1.347 1.383", "H 2.120 -2.003 2.995", "H -0.465 1.095 3.500", "H -1.140 1.423 2.123", "H -1.429 -1.356 -0.559", "H 2.128 -0.357 -2.467", "H 1.913 0.735 -0.298", "H 1.181 -2.952 -0.124", "H 1.498 -1.626 -0.959", "H -2.469 -0.967 -1.719", "H 1.622 1.670 0.999", "H -1.650 2.340 -0.018", "H -0.245 2.125 0.503"], "the products' complex": ["O -1.042 0.279 -1.740", "In -0.567 1.865 -0.457", "O -1.713 3.585 -0.357", "O 1.693 -0.941 0.147", "N 0.888 2.872 -1.910", "In 0.377 -2.644 0.886", "O -1.012 -2.101 -0.810", "F 1.354 -3.842 -0.535", "F -0.803 -1.213 1.946", "F -0.962 -4.176 1.394", "O 1.033 1.443 0.837", "O 1.747 -2.910 2.462", "O -2.013 0.793 0.991", "H -0.512 0.312 -2.551", "H -2.504 3.424 0.178", "H 1.448 0.005 0.464", "H 2.616 -1.083 0.411", "H 1.522 -3.717 2.948", "H -0.990 -1.139 -1.180", "H 1.655 2.247 -2.173", "H -0.854 -2.682 -1.570", "H 0.718 1.406 1.753", "H 1.310 3.705 -1.489", "H 0.431 3.172 -2.775", "H -2.265 1.356 1.739", "H -1.553 -0.013 1.392"]}, "run_times": ["search by a learned potential (OrbMol-v2) plus a model of solvation (26 atoms): 974 s on 32 vCPUs (AMD EPYC).", "convergence of saddles, with the descents to their ends, by B3LYP-D4 in C-PCM water, in PySCF, 2 runs (26 atoms): 973 to 1,052 s each on 16 vCPUs (AMD EPYC).", "relaxation of the lowest candidates by B3LYP-D4 in C-PCM water, in PySCF, 4 runs (26 atoms): 428 to 548 s each on 16 vCPUs (AMD EPYC, Intel Xeon).", "search by a learned potential (OrbMol-v2) plus a model of solvation, 10 runs (10 to 26 atoms): 42 to 938 s each on 16 vCPUs (AMD EPYC, Intel Xeon).", "vibrations by B3LYP-D4 in C-PCM water, in PySCF, 5 runs (26 atoms): 528 to 749 s each on 32 vCPUs (AMD EPYC, Intel Xeon).", "def2-TZVPD single points in PySCF, in four functionals in SMD water, and in ωB97M-V also in C-PCM and a vacuum, 6 runs (26 atoms): 628 to 937 s each on 8 vCPUs (AMD EPYC, Intel Xeon).", "relaxation of the lowest candidates by B3LYP-D4 in C-PCM water, in PySCF (16 atoms): 458 s on 8 vCPUs (AMD EPYC).", "vibrations by B3LYP-D4 in C-PCM water, in PySCF (16 atoms): 270 s on 16 vCPUs (AMD EPYC).", "relaxation of the lowest candidates by B3LYP-D4 in C-PCM water, in PySCF, 4 runs (2 to 11 atoms): 12 to 149 s each on 4 vCPUs (AMD EPYC, Intel Xeon).", "vibrations by B3LYP-D4 in C-PCM water, in PySCF, 4 runs (2 to 11 atoms): 7 to 174 s each on 4 vCPUs (AMD EPYC, Intel Xeon).", "search by a learned potential (OrbMol-v2) plus a model of solvation, 2 runs (2 to 7 atoms): 11 to 128 s each on 4 vCPUs (AMD EPYC).", "def2-TZVPD single points in PySCF, in four functionals in SMD water, and in ωB97M-V also in C-PCM and a vacuum, 5 runs (2 to 16 atoms): 11 to 333 s each on 4 vCPUs (AMD EPYC, Intel Xeon)."]}